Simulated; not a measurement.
{"formula": "MgPd4Ag4", "space_group": "I4/mmm", "property": "relaxed structure and formation energy", "method": {"name": "r²SCAN", "program": "dft", "known_error": "On alloys and other crystals with few anions or none in our tests, it missed measured formation enthalpies by 0.05 eV per atom and volumes by 1.5% on average. Its competing phases and elements may have used any of our builds. Put on one zero, their energies agreed within 0.13 meV per atom in nine of ten, but about one magnetic run in fifty ended in another state."}, "notes": ["A learned potential took the relaxation's first steps, and DFT finished it. No distortion of lower symmetry was looked for, except any that an order of spins or orbitals brings, so the crystal may be unstable against one.", "The hull is built from a list of measured and predicted phases of these elements, in the same method. Most of those were relaxed by a learned potential and then loosely by DFT, which in a few left the potential's cell as it was.", "In our tests the cohesive energies of 22 transition metals missed by 0.4 eV per atom on average, and a compound carries its elements' errors in proportion.", "The states at the Fermi level are averaged over about 0.1 eV.", "The formation energy is relative to hcp Mg, fcc Pd (ferromagnetic in r²SCAN, unlike the real metal; the moments lower that metal by about 10 meV per Pd atom) and fcc Ag.", "Our list of phases has no other structure of this formula, so none was compared."], "values": {"formation_energy_eV_per_atom": -0.194, "energy_above_hull_meV_per_atom": 55, "cohesive_energy_eV_per_atom": 3.48, "band_gap_eV": 0.0, "states_at_fermi_level_per_eV_per_atom": 0.3, "unenhanced_sommerfeld_coefficient_mJ_per_K2_per_mol_of_atoms": 0.71, "density_g_per_cm3": 10.15, "volume_Å3_per_atom": 16.03, "magnetic_order": "none", "dimensions_of_bonding": 3, "is_polar": false, "nearest_neighbours_Å": {"Pd–Ag": 2.79, "Mg–Pd": 2.8}, "neighbours": {"Mg": "4 Pd at 2.80 Å and 8 Ag at 2.85 Å [cuboctahedron]", "Pd": "6 Ag (2 at 2.79 and 4 at 2.85 Å), 1 Mg at 2.80 Å and 5 Pd (1 at 2.80 and 4 at 2.85 Å) [cuboctahedron]", "Ag": "6 Pd (2 at 2.79 and 4 at 2.85 Å), 4 Ag (2 at 2.82 and 2 at 2.83 Å) and 2 Mg at 2.85 Å [cuboctahedron]"}, "lowest_mixture_of_other_formulas": [{"formula": "PdAg3", "space_group": "P4/mmm", "share_of_atoms": 0.593, "formation_energy_eV_per_atom": -0.075, "structure_is_by_analogy": true}, {"formula": "MgPd3", "space_group": "I4/mmm", "share_of_atoms": 0.296, "formation_energy_eV_per_atom": -0.471, "structure_is_from": "the Materials Project"}, {"formula": "MgPd2", "space_group": "Pnma", "share_of_atoms": 0.111, "formation_energy_eV_per_atom": -0.587, "structure_is_from": "the Materials Project"}], "energy_above_that_mixture_meV_per_atom": 55}, "structure": {"cell": {"a": 8.403, "c": 4.086}, "sites": [["Mg", "2a", 0, 0, 0], ["Pd", "8i", 0.3332, 0, 0], ["Ag", "8h", 0.3323, 0.3323, 0]], "relaxed_in": "r²SCAN", "before_relaxation": {"source": "a calculated one from the Alexandria database", "space_group": "I4/mmm", "cell": {"a": 8.486, "c": 4.131}, "sites": [["Mg", "2a", 0, 0, 0], ["Pd", "8i", 0.334, 0, 0], ["Ag", "8h", 0.3326, 0.3326, 0]]}}, "notes_on_the_results": {"notes": ["No lower state came from starting with parallel spins."]}, "run_times": {"relaxation_and_ground_state": ["The learned potential PET-MAD, first guess at the structure, which DFT may not use (9 atoms): 12 s on 4 vCPUs (AMD EPYC).", "r²SCAN single point, 5 runs (9 atoms): from 8 s (81 k-points, spin-polarised) to 17 s (648 k-points) on 4 vCPUs (AMD EPYC), summing to 64 s.", "r²SCAN relaxation, 2 runs (9 atoms): 8 s (320 k-points, 6 steps) and 11 s (648 k-points, 4 steps) on 16 vCPUs (AMD EPYC).", "r²SCAN single point with band energies (9 atoms, 320 k-points, bands at 150 k-points): 8 s on 16 vCPUs (AMD EPYC).", "Together these used 12 vCPU-minutes."]}}